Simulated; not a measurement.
{"material": "amorphous ZrO₂", "defect": "interstitial Co", "method": "These results are calculated by density functional theory, in the hybrid HSE06 unless a key names another functional. The film is modelled by 6 periodic cells, with no surface, which were chosen from 12 for a low energy and a wide gap. First the learned potential PET-MAD-S 1.6 quenched them from the melt at about 70 K/ps, with springs to keep hot anions from pairing. r²SCAN then aged each by keeping whichever of over 100 local disturbances lowered it, and r²SCAN+rVV10 relaxed it to zero stress. Plain r²SCAN then relaxed its atoms once more. Each site is a random hollow of a cell. The film only relaxes about the defect, and isn't melted or annealed with it, so an impurity that was there during growth may be bonded otherwise. The search can move the defect by a bond or more, and to another place at each charge. Our plane-wave PAW DFT code relaxed each charge at fixed volume and spin, first in r²SCAN (500 eV) from distorted starts and from the neighbouring charges' structures, and then in HSE06 (450 eV) from the best of those, and at some sites also from the bond that two holes make in the cell with nothing added, at Γ. Spin–orbit coupling and zero-point motion are left out. Charged cells have Kumagai and Oba's correction, and vertical levels that of Gake et al., both in our own code, with the film's dielectric constants from perturbation theory in r²SCAN, at Γ in one to three of its cells. A carrier that is trapped away from the defect gets a point charge of its own, even in a neutral cell. Where such a neutral has one pair and no spin, the defect's point charge is shifted by the dipole of the ions' moves. With a distant carrier the correction is rough, and can be off by more than the error stated below.", "known_error": "In our tests, mostly on vacancies, H and main-group guests in oxides and nitrides, a site's thermodynamic level in HSE06 moved by 0.05 eV in VASP at the same structures (root mean square), by 0.2 in a cell four times as large, and by 0.2 with 60% more starts, which moved a mean of six sites by 0.1. Most hardly moved, and a few by 1 eV or more. Those starts moved HSE06's vertical levels by 0.4 eV, and formation energies in both HSE06 and r²SCAN by 0.2, apart from two sites in Si₃N₄. Where we compared them, HSE06's gaps of such cells lay from about 1.5 eV under measured ones (SiO₂ and AlN) to about 1 over (Nb₂O₅), so whether a level near an edge is in a real film's gap isn't settled.", "check_against_measurements": "In HSE06, eleven vertical levels in amorphous oxides were 0.9 eV from measured absorption, photoemission and detrapping energies (root mean square), which misses our bar of 0.6, though an absorption also has the attraction that these leave out. The error in a change was 1.2 eV, against 2.1 for predicting none. HSE06's thermodynamic levels in two silicate glasses failed against redox potentials in melts: under 80% of pairs were in order, and changes were worse than predicting none. A melt compensates each charge and these cells don't, and the errors follow the defect's charge, by about 1 eV for each unit.", "definitions": "A level is the Fermi level at which two relaxed charges are equal in energy, whatever barrier lies between them. A vertical level keeps the atoms of its first charge, and has no attraction between electron and hole. Each method's edges are its own highest filled and lowest empty levels of the same cell with nothing added. They can be tail states, and they and the film's own traps can lie on the miscoordinated atoms that a fast quench leaves. U is the level at which a charge gains an electron less that at which it loses one. It is given only at sites where every carrier is on or beside the defect, and the spin on the Co changes in both steps with no bond between anions made or broken, so its mean needn't be the difference of the mean levels. A carrier counts as spread if under about half of it lies in a sphere of 15 atoms' volume. So small a cell can't hold a shallow, hydrogen-like state. A state with no unpaired electron is spin-restricted. Each method has its own state of each charge, which is the lowest that it found before any correction, except that one with a spread carrier has to be 0.7 eV lower to count, and one with a carrier trapped elsewhere 0.5 eV. Charges that weren't tried can be lower, as the film itself can trap further carriers. A bond is any contact within 0.45 Å of the covalent radii's sum that no third atom bridges at over 80°. But two cations, or two anions, that have two N or O neighbours in common count as bonded only if they share a filled orbital near the gap. Formation energies have the Fermi level at the method's own valence edge, and exchange atoms with fcc Co. They leave out what the glass itself gained, where undoing the defect shows a gain. If the Co held all the change, its formal valence would be the charge. An atom's spin or share is that in its Voronoi cell. Where a state lists contacts between the film's cations, two that have an N or O neighbour in common appear only if they share a filled orbital near the gap. A real bond can be missing from that list.", "charges_tried": ["+4", "+3", "+2", "+1", "0"], "site": "4 of 6", "place_angstrom": [2.21, 0.99, 7.17], "the_host_cells_atoms_by_number_of_bonds_in_r2scan": {"O": {"2": 1, "3": 39, "4": 31, "5": 1}, "Zr": {"5": 1, "6": 10, "7": 18, "8": 6, "9": 1}}, "structure_before_relaxing_made_from_the_r2scan_host": {"lattice_angstrom": [[11.041, -0.107, 0.122], [-0.105, 10.782, 0.028], [0.122, 0.026, 10.953]], "positions_angstrom": {"O1": [5.51, 8.08, 8.32], "O2": [8.86, 9.59, 6.84], "O3": [7.61, 2.28, 3.08], "O4": [1.16, 2.98, 8.62], "O5": [11.15, 0.5, 3.02], "O6": [10.38, 8.75, 3.16], "O7": [1.52, 3.02, 2.98], "O8": [6.47, 6.99, 5.69], "O9": [3.62, 4.67, 4.07], "O10": [1.68, 5.75, 6.64], "O11": [10.13, 2.62, 3.97], "O12": [0.01, 10.02, 5.31], "O13": [8.97, 2.96, 6.81], "O14": [3.44, 6.19, 1.74], "O15": [5.95, 10.81, 1.0], "O16": [10.96, 1.45, 0.61], "O17": [1.36, 7.7, 2.43], "O18": [6.65, 10.37, 7.87], "O19": [3.98, 9.47, 10.57], "O20": [6.3, 4.5, 7.44], "O21": [0.98, 7.93, 10.6], "O22": [0.72, 5.46, 1.34], "O23": [4.55, 5.43, 10.55], "O24": [4.47, 9.23, 6.11], "O25": [5.47, 8.26, 1.84], "O26": [9.02, 11.32, 9.09], "O27": [6.74, 1.75, 6.03], "O28": [7.2, 5.17, 1.77], "O29": [3.93, 6.95, 5.13], "O30": [5.68, 6.32, 3.46], "O31": [2.52, 0.99, 10.52], "O32": [7.64, -1.32, 10.39], "O33": [5.76, 2.84, 0.75], "O34": [9.82, 8.29, 8.94], "O35": [1.56, 7.88, 5.03], "O36": [2.75, 9.08, 8.3], "O37": [1.91, 10.08, 1.52], "O38": [4.08, 3.5, 6.29], "O39": [7.22, 4.72, 9.86], "O40": [0.88, 5.55, 4.19], "O41": [8.94, 8.22, 0.98], "O42": [7.56, 8.13, 3.37], "O43": [6.88, 9.59, 5.28], "O44": [6.84, 4.45, 4.73], "O45": [9.06, 0.79, 5.12], "O46": [0.67, 7.89, 7.31], "O47": [8.34, 10.53, 2.71], "O48": [5.5, -0.41, 3.36], "O49": [9.83, 6.15, 10.54], "O50": [5.21, 0.97, 9.47], "O51": [3.99, 3.34, 8.91], "O52": [4.86, 1.91, 4.15], "O53": [9.47, 3.35, 9.7], "O54": [9.57, 6.08, 2.7], "O55": [1.84, 5.56, 9.3], "O56": [7.26, 2.23, 8.6], "O57": [9.19, 7.46, 5.36], "O58": [6.47, 7.07, 10.67], "O59": [8.13, 1.59, 0.54], "O60": [2.18, 0.72, 4.27], "O61": [10.13, 5.5, 7.65], "O62": [3.83, 1.21, 1.72], "O63": [4.37, 0.84, 7.04], "O64": [9.39, 4.86, 4.84], "O65": [3.43, 8.74, 3.34], "O66": [2.5, 3.34, 0.59], "O67": [1.54, 2.87, 5.88], "O68": [10.7, 0.94, 7.19], "O69": [9.55, 3.51, 1.63], "O70": [7.68, 6.7, 8.24], "O71": [0.52, 10.59, 9.18], "O72": [4.08, 5.98, 7.49], "Zr73": [10.72, 9.62, 7.65], "Zr74": [2.8, 7.58, 6.77], "Zr75": [7.3, 9.25, 1.59], "Zr76": [3.0, 2.78, 4.47], "Zr77": [8.45, 4.33, 8.25], "Zr78": [0.15, 6.69, 9.0], "Zr79": [5.44, 2.51, 7.7], "Zr80": [7.26, 0.61, 10.04], "Zr81": [8.38, 7.53, 10.12], "Zr82": [1.66, 1.44, 1.62], "Zr83": [7.89, 3.7, 0.48], "Zr84": [10.78, 4.38, 3.03], "Zr85": [10.85, 1.71, 9.5], "Zr86": [5.32, 11.05, 5.41], "Zr87": [4.04, 9.83, 1.67], "Zr88": [5.87, 1.57, 2.38], "Zr89": [5.1, 5.24, 5.52], "Zr90": [5.41, 8.26, 4.19], "Zr91": [10.85, 6.29, 5.84], "Zr92": [1.23, 9.45, 3.61], "Zr93": [1.96, 9.71, 10.28], "Zr94": [7.88, 6.15, 3.91], "Zr95": [2.4, 4.1, 7.58], "Zr96": [9.0, 9.47, 4.52], "Zr97": [2.4, 5.25, 0.23], "Zr98": [5.48, 6.19, 1.32], "Zr99": [2.59, 6.54, 3.58], "Zr100": [8.26, 3.01, 4.91], "Zr101": [0.26, 1.38, 5.06], "Zr102": [9.49, 1.45, 2.2], "Zr103": [7.15, 8.35, 7.05], "Zr104": [4.1, 2.28, 10.67], "Zr105": [10.69, 7.28, 1.55], "Zr106": [8.44, 0.9, 7.16], "Zr107": [4.62, 9.93, 8.41], "Zr108": [5.67, 6.0, 8.92], "Co109": [2.21, 0.99, 7.17]}}, "gap_in_hse06_ev": 4.98, "gap_in_r2scan_ev": 3.82, "levels": [{"charges": "+4/+3", "above_valence_edge_in_hse06_ev": 1.39, "below_conduction_edge_in_hse06_ev": 3.59, "above_valence_edge_in_r2scan_ev": 0.25, "notes_on_hse06": ["Here a carrier lies mainly on the film's atoms beyond the defect's first neighbours at charge +4, in a trap that the film has anyway or that the defect made."]}, {"charges": "+3/+2", "above_valence_edge_in_hse06_ev": 0.95, "below_conduction_edge_in_hse06_ev": 4.03, "above_valence_edge_in_r2scan_ev": 0.53}, {"charges": "+2/+1", "above_valence_edge_in_hse06_ev": 3.15, "below_conduction_edge_in_hse06_ev": 1.83, "above_valence_edge_in_r2scan_ev": 2.1}, {"charges": "+1/0", "above_valence_edge_in_hse06_ev": 4.09, "below_conduction_edge_in_hse06_ev": 0.89, "above_valence_edge_in_r2scan_ev": 3.14}, {"charges": "+4/+2", "above_valence_edge_in_hse06_ev": 1.17, "below_conduction_edge_in_hse06_ev": 3.81, "above_valence_edge_in_r2scan_ev": 0.39, "notes_on_hse06": ["Here a carrier lies mainly on the film's atoms beyond the defect's first neighbours at charge +4, in a trap that the film has anyway or that the defect made."]}], "vertical_levels": [{"from_charge": "+3", "to_charge": "+2", "above_valence_edge_in_hse06_ev": 2.32, "below_conduction_edge_in_hse06_ev": 2.66}, {"from_charge": "+2", "to_charge": "+3", "above_valence_edge_in_hse06_ev": -0.3, "below_conduction_edge_in_hse06_ev": 5.28, "notes_on_hse06": ["Here it lies within the valence band."]}, {"from_charge": "+2", "to_charge": "+1", "above_valence_edge_in_hse06_ev": 4.17, "below_conduction_edge_in_hse06_ev": 0.81}, {"from_charge": "+1", "to_charge": "+2", "above_valence_edge_in_hse06_ev": 2.02, "below_conduction_edge_in_hse06_ev": 2.96}, {"from_charge": "0", "to_charge": "+1", "above_valence_edge_in_hse06_ev": 3.17, "below_conduction_edge_in_hse06_ev": 1.8}], "u_by_charge_in_hse06_ev": {"+2": 2.2, "+1": 0.94}, "states_in_hse06": [{"charge": "+4", "unpaired_electrons": 3, "carriers": "some trapped elsewhere in the film", "lowest_of_the_charges_tried_at_fermi_levels": "below 1.17 eV", "formation_energy_in_r2scan_ev": -3.74, "correction_included_in_hse06_ev": 1.73, "bonds_of_the_added_Co": "O at 1.95, O at 1.99, O at 2.08, O at 2.18 Å", "new_bonds_between_anions": ["O6–O17 at 1.46 Å"], "atoms_with_most_spin": [{"atom": "Co109", "spin": 2.72}], "trapped_pairs": [{"what": "two holes, in a new bond", "mainly_on": [{"atom": "O6", "from_the_added_atom_angstrom": 6.7, "bonds": "O at 1.46, Zr at 2.11, Zr at 2.17 Å"}, {"atom": "O17", "from_the_added_atom_angstrom": 6.6, "bonds": "O at 1.46, Zr at 2.11, Zr at 2.28, Zr at 2.30 Å"}]}], "other_minima": [{"uncorrected_energy_over_this_in_hse06_ev": 0.47, "unpaired_electrons": 3}, {"uncorrected_energy_over_this_in_hse06_ev": 0.83, "unpaired_electrons": 3, "carriers": "on or beside the defect"}, {"uncorrected_energy_over_this_in_hse06_ev": 1.07, "unpaired_electrons": 3, "carriers": "on or beside the defect"}, {"uncorrected_energy_over_this_in_hse06_ev": 1.09, "unpaired_electrons": 1, "carriers": "on or beside the defect"}, {"uncorrected_energy_over_this_in_hse06_ev": 1.53, "unpaired_electrons": 5, "carriers": "on or beside the defect"}], "unpaired_electrons_tried_in_either_method": [1, 3, 5], "starts": {"HSE06": 6, "r²SCAN": 32}, "largest_force_ev_per_angstrom": 0.045, "relaxed_positions_of_atoms_that_moved_over_0.15_angstrom": {"O4": [1.27, 2.78, 8.55], "O6": [10.93, 8.49, 2.82], "O12": [-0.12, 10.01, 5.19], "O14": [3.35, 6.33, 1.7], "O15": [6.06, 10.83, 1.12], "O17": [1.08, 7.81, 2.41], "O23": [4.57, 5.24, 10.62], "O27": [6.6, 1.68, 6.08], "O31": [2.73, 0.96, 10.35], "O33": [5.89, 2.83, 0.83], "O41": [8.85, 8.04, 0.99], "O47": [8.58, 10.39, 2.71], "O50": [5.31, 0.98, 9.6], "O57": [9.29, 7.5, 5.19], "O59": [8.29, 1.59, 0.47], "O60": [2.2, 0.65, 4.5], "O63": [4.16, 0.83, 7.25], "O71": [0.76, 10.68, 9.0], "Zr78": [0.19, 6.69, 8.83], "Zr85": [10.7, 1.78, 9.5], "Zr86": [5.12, 11.03, 5.48], "Zr92": [1.42, 9.64, 3.72], "Zr96": [8.84, 9.5, 4.63], "Zr104": [4.27, 2.39, 10.74], "Zr105": [10.6, 7.03, 1.25], "Zr107": [4.68, 9.89, 8.64], "Co109": [2.48, 1.25, 8.4]}}, {"charge": "+3", "unpaired_electrons": 4, "carriers": "on or beside the defect", "formation_energy_in_r2scan_ev": -3.49, "correction_included_in_hse06_ev": 1.23, "bonds_of_the_added_Co": "O at 1.83, O at 1.84, O at 1.92, O at 2.08 Å", "atoms_with_most_spin": [{"atom": "Co109", "spin": 3.15}, {"atom": "O31", "spin": 0.24, "from_the_added_atom_angstrom": 1.8, "bonds": "Co at 1.84, Zr at 2.14, Zr at 2.20 Å"}, {"atom": "O68", "spin": 0.22, "from_the_added_atom_angstrom": 1.8, "bonds": "Co at 1.83, Zr at 2.13, Zr at 2.13 Å"}, {"atom": "O4", "spin": 0.18, "from_the_added_atom_angstrom": 1.9, "bonds": "Co at 1.92, Zr at 2.07, Zr at 2.19 Å"}], "other_minima": [{"uncorrected_energy_over_this_in_hse06_ev": 0.06, "unpaired_electrons": 4}, {"uncorrected_energy_over_this_in_hse06_ev": 0.1, "unpaired_electrons": 2}, {"uncorrected_energy_over_this_in_hse06_ev": 0.72, "unpaired_electrons": 0}, {"uncorrected_energy_over_this_in_hse06_ev": 1.78, "unpaired_electrons": 2, "carriers": "some trapped elsewhere in the film"}, {"uncorrected_energy_over_this_in_hse06_ev": 2.69, "unpaired_electrons": 4, "carriers": "some trapped elsewhere in the film"}], "unpaired_electrons_tried_in_either_method": [0, 2, 4], "starts": {"HSE06": 6, "r²SCAN": 29}, "largest_force_ev_per_angstrom": 0.018, "relaxed_positions_of_atoms_that_moved_over_0.15_angstrom": {"O1": [5.26, 8.15, 8.33], "O4": [1.19, 2.69, 8.64], "O6": [10.32, 8.73, 3.01], "O10": [1.59, 5.81, 6.78], "O12": [-0.1, 9.98, 5.1], "O13": [8.95, 2.81, 6.77], "O16": [11.19, 1.52, 0.72], "O18": [6.44, 10.48, 7.97], "O21": [1.03, 7.77, 10.55], "O23": [4.64, 4.96, 10.68], "O24": [4.29, 9.3, 6.01], "O26": [9.12, 11.35, 8.77], "O27": [6.56, 1.75, 6.02], "O31": [2.85, 0.53, 9.36], "O33": [6.08, 2.84, 0.78], "O34": [9.77, 8.13, 9.1], "O36": [2.66, 8.96, 8.34], "O37": [1.95, 10.19, 1.4], "O39": [7.46, 4.97, 9.86], "O41": [8.8, 8.0, 0.98], "O43": [6.75, 9.77, 5.35], "O46": [0.51, 7.93, 7.3], "O50": [5.3, 1.15, 9.6], "O55": [1.77, 5.35, 9.36], "O58": [6.24, 7.07, 10.64], "O59": [8.51, 1.52, 0.31], "O60": [2.25, 0.81, 4.12], "O62": [3.92, 1.27, 1.47], "O63": [4.07, 0.97, 7.08], "O66": [2.5, 3.18, 0.52], "O67": [1.65, 2.78, 6.02], "O68": [11.68, 0.48, 7.11], "O70": [7.46, 6.88, 8.22], "O71": [0.26, 10.5, 9.52], "Zr73": [10.52, 9.56, 7.87], "Zr76": [3.04, 2.92, 4.55], "Zr81": [8.29, 7.27, 10.14], "Zr82": [1.79, 1.53, 1.83], "Zr83": [8.02, 3.79, 0.47], "Zr85": [10.65, 1.72, 9.78], "Zr86": [5.08, 11.06, 5.39], "Zr92": [1.13, 9.39, 3.48], "Zr93": [1.87, 9.59, 10.3], "Zr101": [0.34, 1.26, 4.99], "Zr103": [6.86, 8.48, 7.12], "Zr104": [4.42, 2.67, 10.73], "Zr106": [8.15, 0.8, 7.02], "Zr107": [4.4, 10.07, 8.65], "Co109": [2.15, 1.24, 7.82]}}, {"charge": "+2", "unpaired_electrons": 3, "carriers": "on or beside the defect", "lowest_of_the_charges_tried_at_fermi_levels": "above 1.17 eV and below 3.15 eV", "formation_energy_in_r2scan_ev": -2.96, "correction_included_in_hse06_ev": 0.71, "bonds_of_the_added_Co": "O at 1.96, O at 2.00, O at 2.07, O at 2.17 Å", "atoms_with_most_spin": [{"atom": "Co109", "spin": 2.71}], "other_minima": [{"uncorrected_energy_over_this_in_hse06_ev": 0.07, "unpaired_electrons": 3}, {"uncorrected_energy_over_this_in_hse06_ev": 0.37, "unpaired_electrons": 3}], "unpaired_electrons_tried_in_either_method": [1, 3], "starts": {"HSE06": 3, "r²SCAN": 18}, "largest_force_ev_per_angstrom": 0.02, "relaxed_positions_of_atoms_that_moved_over_0.15_angstrom": {"O4": [1.31, 2.78, 8.55], "O24": [4.32, 9.21, 6.07], "O31": [2.75, 0.94, 10.35], "O36": [2.9, 9.02, 8.39], "O50": [5.33, 0.96, 9.58], "O51": [3.96, 3.19, 8.89], "O59": [8.26, 1.6, 0.47], "O63": [4.2, 0.8, 7.26], "O71": [0.82, 10.68, 8.96], "Zr86": [5.18, 10.97, 5.5], "Zr104": [4.27, 2.34, 10.75], "Zr107": [4.76, 9.81, 8.63], "Co109": [2.53, 1.26, 8.39]}}, {"charge": "+1", "unpaired_electrons": 2, "carriers": "on or beside the defect", "lowest_of_the_charges_tried_at_fermi_levels": "above 3.15 eV and below 4.09 eV", "formation_energy_in_r2scan_ev": -0.86, "correction_included_in_hse06_ev": 0.27, "bonds_of_the_added_Co": "O at 2.06, O at 2.09, O at 2.09, O at 2.19 Å", "atoms_with_most_spin": [{"atom": "Co109", "spin": 2.15}], "unpaired_electrons_tried_in_either_method": [0, 2, 4], "starts": {"HSE06": 2, "r²SCAN": 18}, "largest_force_ev_per_angstrom": 0.031, "relaxed_positions_of_atoms_that_moved_over_0.15_angstrom": {"O4": [1.3, 2.78, 8.58], "O36": [2.85, 8.8, 8.41], "O63": [4.22, 0.83, 7.19], "O71": [0.77, 10.66, 8.97], "Co109": [2.58, 1.14, 8.4]}}, {"charge": "0", "unpaired_electrons": 1, "carriers": "on or beside the defect", "lowest_of_the_charges_tried_at_fermi_levels": "above 4.09 eV", "formation_energy_in_r2scan_ev": 2.28, "bonds_of_the_added_Co": "O at 2.10, O at 2.14, O at 2.14, O at 2.17, Zr at 2.78 Å", "atoms_with_most_spin": [{"atom": "Co109", "spin": 1.67}, {"atom": "Zr107", "spin": -0.26, "from_the_added_atom_angstrom": 2.8, "bonds": "O at 2.12, O at 2.13, O at 2.18, O at 2.23, O at 2.27, O at 2.30, O at 2.34, Co at 2.78 Å"}, {"atom": "Zr93", "spin": -0.19, "from_the_added_atom_angstrom": 2.7, "bonds": "O at 2.02, O at 2.07, O at 2.10, O at 2.17, O at 2.19, O at 2.30 Å"}], "other_minima": [{"uncorrected_energy_over_this_in_hse06_ev": 0.15, "unpaired_electrons": 1, "carriers": "some trapped elsewhere in the film"}, {"uncorrected_energy_over_this_in_hse06_ev": 0.16, "unpaired_electrons": 3, "carriers": "some trapped elsewhere in the film"}], "unpaired_electrons_tried_in_either_method": [1, 3], "starts": {"HSE06": 3, "r²SCAN": 20}, "largest_force_ev_per_angstrom": 0.051, "relaxed_positions_of_atoms_that_moved_over_0.15_angstrom": {"O4": [1.34, 2.74, 8.55], "O36": [2.82, 8.66, 8.45], "O63": [4.23, 0.91, 7.12], "O71": [0.68, 10.63, 9.04], "Co109": [2.53, 0.94, 8.43]}}]}